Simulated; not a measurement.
{"formula": "NaFeI4", "space_group": "I-4", "property": "refractive index and optical absorption", "method": {"name": "r²SCAN+U+rVV10 by independent particles, moved to HSE06's gap, without excitons, local fields, phonons or spin–orbit coupling", "program": "dft", "known_error": "We have no test on magnets, and in our tests on 54 other crystals with direct gaps over 1.2 eV, it missed the refractive index measured below the gap by 3% on average."}, "notes": ["In a magnet one shift for all transitions is crude, and those within an ion's own shell, which colour many such crystals, are missing. If p, d or f levels of I form a band edge, spin–orbit coupling mixes them, which can brighten a weak or forbidden transition, though not one that parity forbids.", "Spin–orbit coupling, which is left out, narrows the band gap by an estimated 0.17 eV, and may move the onsets by as much.", "The onsets share the error of HSE06's gap. In our tests on 44 magnetic insulators of 3d metals, HSE06 missed the measured gap, mostly an edge of absorption, by 0.7 eV on average, and was usually too wide.", "The remaining notes are on the crystal's structure and ground state.", "In our tests on five chlorides and bromides, the gap in r²SCAN with a U was up to 1.5 eV too narrow.", "With spin–orbit coupling a gap in r²SCAN+U+rVV10 is usually too narrow, so it needn't be nearer the real one than the gap without.", "r²SCAN+U+rVV10 can choose the wrong magnetic order, or give one to a crystal that really has none."], "caution": "The crystal's structure or ground state is in some doubt; see the notes after the results.", "values": {"refractive_index_at_long_wavelengths": 2.01, "electronic_permittivity": 4.05, "refractive_index_at_589_nm": 2.29, "refractive_index_at_589_nm_by_polarisation": {"across c": 2.31, "along c": 2.26}, "birefringence_at_long_wavelengths": 0.03, "birefringence_at_589_nm": 0.044, "abbe_number": null, "onset_of_direct_absorption_at_1_per_μm_eV": 2.43, "onset_above_band_gap_eV": 0.0, "onset_of_direct_absorption_at_10_per_μm_eV": 2.47, "direct_absorption_at_589_nm_per_μm": 0, "efficiency_of_an_ideal_solar_cell_0.5_μm_thick_by_direct_absorption_percent": 14.0}, "structure": {"cell": {"a": 6.667, "c": 11.467}, "sites": [["Na", "2a", 0, 0, 0], ["Fe", "2c", 0, 0.5, 0.25], ["I", "8g", 0.1955, 0.2414, 0.3706]], "relaxed_in": "r²SCAN+U+rVV10 (U = 2.5 eV on Fe)", "starting_structure": "a calculated one, made by putting other elements into a structure from the Materials Project or the Crystallography Open Database and relaxing it with the learned potential PET-OMat"}, "ground_state": {"method": "r²SCAN+U+rVV10", "program": "dft", "energy_above_hull_meV_per_atom": 102, "magnetic_order": "antiferromagnetic"}, "notes_on_the_results": {"notes": ["Every transition is moved up by 0.71 eV, which makes the least direct gap 2.43 eV, as in HSE06. That is also its band gap.", "The transition across r²SCAN+U+rVV10's least direct gap is weak: its Kane energy 2|p|²/m is 0.14 eV, as a mean over polarisations (0.20 across c and 0.02 along c). That is summed over the 2 transitions within about 0.03 eV of the lowest. No transition at that point up to 3.0 eV higher has a mean Kane energy of 1 eV. But absorption is strong just above that gap, so the transition across the least direct gap doesn't describe the edge.", "The polarisations' onsets lie close together: their spread, from where one reaches 1 per μm to where all do, is 0.01 eV.", "Up to 9 eV, the mean ε₂, smoothed by 0.1 eV, has peaks of 3.5 at 2.6 eV, 1.7 at 4.4 eV and 3.1 at 5.6 eV.", "The mean index rises by 0.5295 from 656 to 486 nm, for an Abbe number of 2.4, which doesn't count, since the crystal absorbs at or near those wavelengths.", "Sunlight (AM1.5G) offers 7.2 mA/cm² above the band gap of 2.43 eV, of which a film 500 nm thick on a mirror, with no reflection at its front, absorbs 7.2. With only the radiative loss of a perfect absorber with that gap, a film's efficiency would be 14.0%.", "The remaining notes are on the crystal's structure and ground state.", "Another structure of this formula, one built by analogy with a form of NaFeBr₄, in space group Pnma, lies 36 meV per atom below the crystal."]}, "run_times": {"this_property": ["HSE06 single point with band energies (12 atoms, 18 k-points, bands at 6 k-points, spin-polarised): 95 s on 16 vCPUs (AMD EPYC).", "r²SCAN+U+rVV10 single point with independent-particle optics (12 atoms, 72 k-points, 188 bands, k·p interpolation between the k-points, spin-polarised): 1.9 min on 16 vCPUs (Intel Xeon).", "r²SCAN+U+rVV10 single point with independent-particle optics (12 atoms, 72 k-points, 1 k-point for the optics, 38 empty bands, spin-polarised): 85 s on 16 vCPUs (Intel Xeon).", "Together these used 78 vCPU-minutes."]}}